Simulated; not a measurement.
{"material": "amorphous Ti₀.₇Hf₀.₃O₂ on Ge", "family": "amorphous insulators on silicon, germanium and other cubic channels", "design": {"channel": "Ge", "host": "Ti", "guest": "Hf", "share": 0.3, "nitrogen": 0}, "what": "one periodic stack of amorphous Ti₀.₇Hf₀.₃O₂ and Ge(001), with two interfaces", "formula": "Hf13Ti30Ge88O102", "method": "A stack is periodic, with two abrupt interfaces on Ge(001), and has no native oxide, interlayer, hydrogen or fixed charge. The insulator has just enough extra anions to take the electrons of the faces' cut bonds. The insulator was melted and quenched between the faces by the learned potential PET-MAD, with every mass set to 25 u, under restraints that keep the channel whole, its back bonds free of anions, the anions apart and the film unpolarised. Then r²SCAN relaxed it for up to about eight steps at one k-point, with the channel's inner planes held, and lined up the two sides by the potentials at their atoms. The insulator's edges are medians over 6 cells of the glass alone, which PET-MAD quenched and r²SCAN relaxed. They are from PBE0 with 1/ε∞ of exact exchange, in one snapshot of PET-MAD's zero-point and 300 K vibrations. The channel's edges are HSE06's at r²SCAN's lattice, with the valence edge raised as spin–orbit coupling raises r²SCAN's. The code is our DFT code, but for the channel's lattice and spin–orbit shift and the glass's ε∞, which are VASP's.", "check_against_measurements": {"summary": "This method failed its check, against internal photoemission from one group on 12 channels and photoemission from seven groups on silicon. Between channels, a change in the insulator's conduction edge over the channel's valence edge was 0.68 eV off (root mean square), where 0.5 was allowed and predicting no change gives 0.70. A change of insulator was 0.69 eV off for electrons, against 0.64, and 0.87 for holes, against 0.92. Without silica, both were about twice as far off as predicting no change. Against internal photoemission, the conduction edges of insulators other than silica lay 0.5 eV too low on silicon, on average, and 0.5 eV too high on germanium. Barriers for holes were 0.7 eV too high on average, and Al₂O₃'s and HfO₂'s on silicon 0.9 to 2.3 eV too high. Nine of the alloy channels weren't compared, SiGe among them. The channel's gap, which the barrier for electrons subtracts, is unchecked, as are the density, the permittivity and the bonds.", "properties": {}}, "caveats": ["The potential feels no long-range field, and it sets where the ions near the interface end up, and so the interface's dipole. Melting eight pairs again in r²SCAN moved their mean barriers by up to 0.7 eV, and the standard errors leave that out.", "A stack has a gap if r²SCAN gives it over 0.3 eV at its one k-point. The others are averaged in, and the mean is unsound if they are the majority.", "By our own rule, a cell is partly crystallised if its cations' strongest Bragg peak is over half a perfect crystal's. Glassy ones have 0.15 to 0.4 of it, and some lie between.", "The hybrid's gaps of these glasses can miss those of real films by about 2 eV either way. Silica's is 9.9 eV against a measured 8.9 (Afanas'ev and Stesmans, 2000)."], "this_stack": {"electron_barrier_ev": 1.049, "hole_barrier_ev": 3.25, "r2scan_gap_at_one_k_point_ev": 0.824}, "mean_of_all_stacks": {"electron_barrier_ev": 1.315, "hole_barrier_ev": 2.983, "percent_with_a_gap": 90.0}, "partly_crystallised": false, "strongest_bragg_peak_of_the_cations": 0.26, "mean_atom_of_the_channel_faces": {"bonds_to_insulator_anions": 2.0, "bonds_to_insulator_cations": 0.0, "bonds_along_the_face": 0.0, "share_with_under_four_bonds": 0.0}, "largest_force_left_ev_angstrom": 0.11, "quench_ps": 14.7, "structure_from_learned_potential": {"lattice_angstrom": [[11.361, 0.0, 0.0], [0.0, 11.361, 0.0], [0.0, 0.0, 31.58]], "sites_fractional": [["Ge", 0.0138, 0.0365, 0.4541], ["Ge", 0.2381, 0.2261, 0.4462], ["Ge", 0.0218, 0.5157, 0.4537], ["Ge", 0.2258, 0.7323, 0.445], ["Ge", 0.5239, 0.0311, 0.4612], ["Ge", 0.7303, 0.2477, 0.4495], ["Ge", 0.501, 0.5435, 0.4525], ["Ge", 0.7324, 0.7237, 0.4501], ["Ge", 0.1261, 0.3755, 0.4063], ["Ge", 0.3805, 0.1124, 0.4065], ["Ge", 0.1125, 0.8825, 0.4077], ["Ge", 0.3704, 0.6343, 0.4005], ["Ge", 0.611, 0.3857, 0.4086], ["Ge", 0.8719, 0.1344, 0.4059], ["Ge", 0.6258, 0.8828, 0.4117], ["Ge", 0.8745, 0.6154, 0.4064], ["Ge", 0.0004, 0.2535, 0.3607], ["Ge", 0.2483, 0.9953, 0.3614], ["Ge", 0.9952, 0.7499, 0.3619], ["Ge", 0.2505, 0.4974, 0.3598], ["Ge", 0.4972, 0.2504, 0.3622], ["Ge", 0.7511, 0.9998, 0.3625], ["Ge", 0.5053, 0.7597, 0.3612], ["Ge", 0.7461, 0.4963, 0.3613], ["Ge", 0.125, 0.125, 0.3148], ["Ge", 0.375, 0.375, 0.3148], ["Ge", 0.125, 0.625, 0.3148], ["Ge", 0.375, 0.875, 0.3148], ["Ge", 0.625, 0.125, 0.3148], ["Ge", 0.875, 0.375, 0.3148], ["Ge", 0.625, 0.625, 0.3148], ["Ge", 0.875, 0.875, 0.3148], ["Ge", 0.0, 0.0, 0.2698], ["Ge", 0.25, 0.25, 0.2698], ["Ge", 0.0, 0.5, 0.2698], ["Ge", 0.25, 0.75, 0.2698], ["Ge", 0.5, 0.0, 0.2698], ["Ge", 0.75, 0.25, 0.2698], ["Ge", 0.5, 0.5, 0.2698], ["Ge", 0.75, 0.75, 0.2698], ["Ge", 0.125, 0.375, 0.2248], ["Ge", 0.375, 0.125, 0.2248], ["Ge", 0.125, 0.875, 0.2248], ["Ge", 0.375, 0.625, 0.2248], ["Ge", 0.625, 0.375, 0.2248], ["Ge", 0.875, 0.125, 0.2248], ["Ge", 0.625, 0.875, 0.2248], ["Ge", 0.875, 0.625, 0.2248], ["Ge", 0.0, 0.25, 0.1799], ["Ge", 0.25, 0.0, 0.1799], ["Ge", 0.0, 0.75, 0.1799], ["Ge", 0.25, 0.5, 0.1799], ["Ge", 0.5, 0.25, 0.1799], ["Ge", 0.75, 0.0, 0.1799], ["Ge", 0.5, 0.75, 0.1799], ["Ge", 0.75, 0.5, 0.1799], ["Ge", 0.125, 0.125, 0.1349], ["Ge", 0.375, 0.375, 0.1349], ["Ge", 0.125, 0.625, 0.1349], ["Ge", 0.375, 0.875, 0.1349], ["Ge", 0.625, 0.125, 0.1349], ["Ge", 0.875, 0.375, 0.1349], ["Ge", 0.625, 0.625, 0.1349], ["Ge", 0.875, 0.875, 0.1349], ["Ge", 0.9935, 0.004, 0.0889], ["Ge", 0.2541, 0.2499, 0.0902], ["Ge", 0.9943, 0.5026, 0.0887], ["Ge", 0.2465, 0.7578, 0.089], ["Ge", 0.4981, 0.9983, 0.088], ["Ge", 0.7526, 0.2526, 0.0897], ["Ge", 0.498, 0.5025, 0.0896], ["Ge", 0.7482, 0.7525, 0.0869], ["Ge", 0.1295, 0.3781, 0.0485], ["Ge", 0.3727, 0.1245, 0.0432], ["Ge", 0.1156, 0.8808, 0.0437], ["Ge", 0.3779, 0.6357, 0.0462], ["Ge", 0.6309, 0.3819, 0.0465], ["Ge", 0.8741, 0.1322, 0.0424], ["Ge", 0.622, 0.8778, 0.0404], ["Ge", 0.8676, 0.6231, 0.0404], ["Ge", 0.0215, 0.2488, 0.0018], ["Ge", 0.2161, 0.0297, 0.9998], ["Ge", 0.0121, 0.7334, 0.9984], ["Ge", 0.2306, 0.5283, 0.0066], ["Ge", 0.5244, 0.2382, 0.0051], ["Ge", 0.7286, 0.0272, 0.9972], ["Ge", 0.5114, 0.7348, 0.9955], ["Ge", 0.7217, 0.5186, 0.9933], ["Hf", 0.4455, 0.5255, 0.8365], ["O", 0.1286, 0.6246, 0.4658], ["O", 0.0006, 0.7931, 0.8519], ["O", 0.624, 0.4839, 0.83], ["O", 0.4824, 0.9999, 0.513], ["Ti", 0.7069, 0.9419, 0.8074], ["O", 0.9864, 0.8695, 0.5613], ["O", 0.284, 0.4014, 0.7148], ["O", 0.8951, 0.5911, 0.7976], ["O", 0.2312, 0.1836, 0.7482], ["O", 0.7422, 0.0386, 0.8496], ["Ti", 0.928, 0.3478, 0.9064], ["Ti", 0.8679, 0.0245, 0.7287], ["O", 0.9219, 0.6642, 0.6066], ["O", 0.184, 0.9459, 0.6694], ["O", 0.7458, 0.8293, 0.5856], ["O", 0.5749, 0.8042, 0.7486], ["O", 0.7529, 0.4599, 0.9425], ["Ti", 0.28, 0.933, 0.6199], ["O", 0.1354, 0.0365, 0.5994], ["Ti", 0.0646, 0.2651, 0.7678], ["O", 0.4149, 0.3946, 0.791], ["O", 0.2909, 0.4909, 0.9574], ["O", 0.6244, 0.7719, 0.6652], ["O", 0.98, 0.3487, 0.962], ["O", 0.7139, 0.9699, 0.5246], ["O", 0.3601, 0.188, 0.6589], ["Ti", 0.4723, 0.7864, 0.796], ["O", 0.8007, 0.3103, 0.4924], ["O", 0.9886, 0.4596, 0.5032], ["Hf", 0.3403, 0.724, 0.5474], ["O", 0.2567, 0.3964, 0.5607], ["O", 0.4083, 0.6082, 0.7717], ["O", 0.3306, 0.2896, 0.4856], ["Ti", 0.0403, 0.0492, 0.6529], ["O", 0.1444, 0.7228, 0.6425], ["O", 0.5242, 0.3493, 0.5499], ["O", 0.2816, 0.2637, 0.9177], ["O", 0.6428, 0.0365, 0.6153], ["O", 0.5051, 0.4887, 0.8988], ["O", 0.4678, 0.6964, 0.8433], ["Ti", 0.2246, 0.6962, 0.7729], ["O", 0.3073, 0.7749, 0.4889], ["O", 0.9301, 0.1699, 0.7542], ["O", 0.3119, 0.43, 0.8675], ["Ti", 0.8798, 0.4987, 0.6254], ["Hf", 0.9002, 0.3509, 0.5417], ["O", 0.2088, 0.7477, 0.9066], ["Hf", 0.922, 0.7789, 0.7974], ["O", 0.059, 0.3391, 0.7181], ["O", 0.6378, 0.2839, 0.8927], ["O", 0.3456, 0.9373, 0.87], ["O", 0.6293, 0.1444, 0.9787], ["Ti", 0.3788, 0.3965, 0.9263], ["O", 0.0662, 0.3362, 0.8742], ["Hf", 0.7054, 0.1159, 0.9036], ["O", 0.2137, 0.6587, 0.7114], ["O", 0.5186, 0.0208, 0.6899], ["Ti", 0.8315, 0.8715, 0.535], ["O", 0.8213, 0.4229, 0.8643], ["O", 0.3302, 0.6052, 0.5964], ["Ti", 0.3047, 0.6609, 0.6507], ["O", 0.4206, 0.5861, 0.6841], ["Ti", 0.2268, 0.2916, 0.8661], ["O", 0.4461, 0.7853, 0.9489], ["Ti", 0.9251, 0.578, 0.7307], ["O", 0.1308, 0.637, 0.5608], ["O", 0.4748, 0.328, 0.9644], ["Ti", 0.3692, 0.2413, 0.7813], ["O", 0.911, 0.0644, 0.604], ["O", 0.813, 0.4619, 0.7359], ["O", 0.0073, 0.2124, 0.5472], ["O", 0.7766, 0.922, 0.6892], ["O", 0.0265, 0.5627, 0.881], ["Hf", 0.8064, 0.7813, 0.6424], ["O", 0.074, 0.5441, 0.756], ["Ti", 0.1454, 0.4946, 0.7026], ["Hf", 0.766, 0.1602, 0.6301], ["O", 0.714, 0.2875, 0.7718], ["O", 0.9517, 0.0027, 0.5041], ["O", 0.7664, 0.2529, 0.5772], ["Ti", 0.3826, 0.3867, 0.5262], ["O", 0.8987, 0.1344, 0.6764], ["O", 0.3604, 0.8088, 0.6469], ["Ti", 0.0156, 0.0596, 0.56], ["O", 0.4678, 0.2572, 0.7314], ["O", 0.8749, 0.9446, 0.7796], ["Ti", 0.6358, 0.3662, 0.59], ["O", 0.1241, 0.6284, 0.9883], ["Ti", 0.0537, 0.7136, 0.8974], ["O", 0.7798, 0.6064, 0.6624], ["Ti", 0.6056, 0.1842, 0.7486], ["O", 0.8607, 0.2115, 0.9062], ["Ti", 0.617, 0.8985, 0.7055], ["O", 0.1728, 0.3427, 0.8044], ["O", 0.4992, 0.1447, 0.796], ["O", 0.4147, 0.5319, 0.5014], ["O", 0.591, 0.2486, 0.6289], ["Ti", 0.0521, 0.751, 0.5931], ["O", 0.5302, 0.0805, 0.8912], ["O", 0.2362, 0.8425, 0.5755], ["Hf", 0.7787, 0.4389, 0.8016], ["O", 0.5867, 0.4919, 0.6215], ["Hf", 0.0834, 0.8109, 0.6964], ["O", 0.1246, 0.1812, 0.6647], ["O", 0.0109, 0.9744, 0.7122], ["O", 0.2001, 0.4942, 0.6472], ["O", 0.9736, 0.763, 0.9458], ["Hf", 0.8422, 0.2923, 0.7139], ["O", 0.8168, 0.7592, 0.4954], ["O", 0.9513, 0.3617, 0.7958], ["O", 0.4922, 0.7886, 0.5608], ["O", 0.3245, 0.8215, 0.782], ["O", 0.0963, 0.7923, 0.7652], ["O", 0.8335, 0.3546, 0.6537], ["O", 0.6793, 0.0257, 0.7535], ["Ti", 0.1663, 0.4993, 0.5893], ["O", 0.5843, 0.488, 0.7233], ["O", 0.5375, 0.9267, 0.8195], ["O", 0.2659, 0.959, 0.9544], ["O", 0.0114, 0.4381, 0.5943], ["Ti", 0.324, 0.8515, 0.9177], ["O", 0.2014, 0.605, 0.8189], ["O", 0.6203, 0.1519, 0.4689], ["O", 0.9718, 0.8561, 0.6463], ["O", 0.7872, 0.4659, 0.5791], ["Hf", 0.5998, 0.5895, 0.6711], ["Hf", 0.0636, 0.4885, 0.8243], ["O", 0.753, 0.7931, 0.8165], ["O", 0.9944, 0.5327, 0.6803], ["Ti", 0.6628, 0.4319, 0.8919], ["Ti", 0.248, 0.2412, 0.6931], ["O", 0.4195, 0.0145, 0.6036], ["Ti", 0.431, 0.483, 0.7353], ["O", 0.6155, 0.6273, 0.9791], ["O", 0.9153, 0.7361, 0.7246], ["Ti", 0.4431, 0.0484, 0.8482], ["O", 0.6173, 0.634, 0.4714], ["O", 0.7648, 0.994, 0.9452], ["O", 0.1163, 0.1379, 0.9806], ["Ti", 0.4978, 0.1124, 0.6427], ["Hf", 0.5759, 0.9398, 0.5635], ["O", 0.7011, 0.1948, 0.6978], ["O", 0.1352, 0.1274, 0.4709], ["O", 0.3171, 0.1761, 0.8361]]}, "structure_after_r2scan": {"lattice_angstrom": [[11.361, 0.0, 0.0], [0.0, 11.361, 0.0], [0.0, 0.0, 31.58]], "sites_fractional": [["Ge", 0.0213, 0.0355, 0.452], ["Ge", 0.2433, 0.2254, 0.4426], ["Ge", 0.0264, 0.5126, 0.4515], ["Ge", 0.2283, 0.7304, 0.4436], ["Ge", 0.5311, 0.0228, 0.4578], ["Ge", 0.7313, 0.2427, 0.4478], ["Ge", 0.506, 0.5433, 0.4507], ["Ge", 0.7378, 0.7212, 0.4461], ["Ge", 0.1292, 0.3744, 0.4048], ["Ge", 0.3841, 0.108, 0.4054], ["Ge", 0.1157, 0.8806, 0.4072], ["Ge", 0.3715, 0.6329, 0.3997], ["Ge", 0.6137, 0.383, 0.4085], ["Ge", 0.8745, 0.1324, 0.4055], ["Ge", 0.6316, 0.8799, 0.4095], ["Ge", 0.8781, 0.6111, 0.4047], ["Ge", 0.0009, 0.2529, 0.3597], ["Ge", 0.2488, 0.9948, 0.3602], ["Ge", 0.9966, 0.7493, 0.3609], ["Ge", 0.2515, 0.4974, 0.3585], ["Ge", 0.4979, 0.2495, 0.3614], ["Ge", 0.7535, 0.0002, 0.3609], ["Ge", 0.506, 0.7588, 0.3601], ["Ge", 0.7459, 0.4951, 0.3601], ["Ge", 0.125, 0.125, 0.3148], ["Ge", 0.375, 0.375, 0.3148], ["Ge", 0.125, 0.625, 0.3148], ["Ge", 0.375, 0.875, 0.3148], ["Ge", 0.625, 0.125, 0.3148], ["Ge", 0.875, 0.375, 0.3148], ["Ge", 0.625, 0.625, 0.3148], ["Ge", 0.875, 0.875, 0.3148], ["Ge", 0.0, 0.0, 0.2698], ["Ge", 0.25, 0.25, 0.2698], ["Ge", 0.0, 0.5, 0.2698], ["Ge", 0.25, 0.75, 0.2698], ["Ge", 0.5, 0.0, 0.2698], ["Ge", 0.75, 0.25, 0.2698], ["Ge", 0.5, 0.5, 0.2698], ["Ge", 0.75, 0.75, 0.2698], ["Ge", 0.125, 0.375, 0.2248], ["Ge", 0.375, 0.125, 0.2248], ["Ge", 0.125, 0.875, 0.2248], ["Ge", 0.375, 0.625, 0.2248], ["Ge", 0.625, 0.375, 0.2248], ["Ge", 0.875, 0.125, 0.2248], ["Ge", 0.625, 0.875, 0.2248], ["Ge", 0.875, 0.625, 0.2248], ["Ge", 0.0, 0.25, 0.1799], ["Ge", 0.25, 0.0, 0.1799], ["Ge", 0.0, 0.75, 0.1799], ["Ge", 0.25, 0.5, 0.1799], ["Ge", 0.5, 0.25, 0.1799], ["Ge", 0.75, 0.0, 0.1799], ["Ge", 0.5, 0.75, 0.1799], ["Ge", 0.75, 0.5, 0.1799], ["Ge", 0.125, 0.125, 0.1349], ["Ge", 0.375, 0.375, 0.1349], ["Ge", 0.125, 0.625, 0.1349], ["Ge", 0.375, 0.875, 0.1349], ["Ge", 0.625, 0.125, 0.1349], ["Ge", 0.875, 0.375, 0.1349], ["Ge", 0.625, 0.625, 0.1349], ["Ge", 0.875, 0.875, 0.1349], ["Ge", 0.9964, 0.0002, 0.0889], ["Ge", 0.2541, 0.2488, 0.0902], ["Ge", 0.9961, 0.5008, 0.0886], ["Ge", 0.247, 0.7554, 0.0892], ["Ge", 0.4972, 0.9984, 0.0888], ["Ge", 0.7533, 0.2515, 0.0904], ["Ge", 0.4982, 0.5013, 0.0904], ["Ge", 0.7502, 0.7501, 0.0877], ["Ge", 0.1291, 0.3747, 0.0471], ["Ge", 0.372, 0.1224, 0.0426], ["Ge", 0.1169, 0.8751, 0.0421], ["Ge", 0.376, 0.6305, 0.0462], ["Ge", 0.6285, 0.3783, 0.0472], ["Ge", 0.8743, 0.1285, 0.0432], ["Ge", 0.6218, 0.8753, 0.0425], ["Ge", 0.8682, 0.6207, 0.04], ["Ge", 0.0209, 0.241, 0.0021], ["Ge", 0.2176, 0.025, 0.9992], ["Ge", 0.0151, 0.7245, 0.9968], ["Ge", 0.2337, 0.5212, 0.005], ["Ge", 0.5262, 0.2331, 0.0055], ["Ge", 0.7285, 0.0221, 1.0], ["Ge", 0.5113, 0.7338, 0.9984], ["Ge", 0.7164, 0.5174, 0.9956], ["Hf", 0.4639, 0.4997, 0.8329], ["O", 0.1305, 0.6231, 0.4645], ["O", 0.0164, 0.7776, 0.8506], ["O", 0.6399, 0.4577, 0.8287], ["O", 0.4987, 0.9807, 0.5096], ["Ti", 0.7235, 0.9212, 0.806], ["O", 0.9987, 0.8586, 0.5611], ["O", 0.2934, 0.3754, 0.7097], ["O", 0.9143, 0.5679, 0.7984], ["O", 0.2404, 0.162, 0.7485], ["O", 0.7569, 0.0139, 0.8491], ["Ti", 0.9434, 0.3175, 0.9029], ["Ti", 0.8813, 0.0035, 0.7263], ["O", 0.923, 0.6442, 0.601], ["O", 0.1904, 0.9245, 0.665], ["O", 0.7566, 0.8165, 0.5799], ["O", 0.5916, 0.7787, 0.7463], ["O", 0.7443, 0.4587, 0.9447], ["Ti", 0.2953, 0.9161, 0.615], ["O", 0.1563, 0.0283, 0.5976], ["Ti", 0.076, 0.2436, 0.7655], ["O", 0.4318, 0.3702, 0.7864], ["O", 0.2962, 0.4841, 0.9555], ["O", 0.6309, 0.7523, 0.6611], ["O", 0.9749, 0.3309, 0.9595], ["O", 0.7324, 0.9662, 0.5216], ["O", 0.3756, 0.1568, 0.6506], ["Ti", 0.4882, 0.7669, 0.7931], ["O", 0.8035, 0.2999, 0.4916], ["O", 0.9942, 0.4499, 0.5004], ["Hf", 0.365, 0.7033, 0.542], ["O", 0.2645, 0.3819, 0.5569], ["O", 0.4153, 0.5835, 0.7676], ["O", 0.341, 0.2928, 0.4804], ["Ti", 0.0638, 0.0411, 0.6524], ["O", 0.1543, 0.7061, 0.6385], ["O", 0.5337, 0.334, 0.5455], ["O", 0.2944, 0.2512, 0.9175], ["O", 0.6643, 0.0183, 0.6127], ["O", 0.5153, 0.4687, 0.8956], ["O", 0.4906, 0.6696, 0.8379], ["Ti", 0.2372, 0.6755, 0.7693], ["O", 0.316, 0.7671, 0.487], ["O", 0.9412, 0.1484, 0.7538], ["O", 0.3241, 0.4109, 0.8642], ["Ti", 0.8851, 0.4802, 0.6229], ["Hf", 0.9095, 0.3382, 0.5387], ["O", 0.2172, 0.7389, 0.908], ["Hf", 0.9375, 0.7584, 0.7964], ["O", 0.0526, 0.3239, 0.7177], ["O", 0.6592, 0.265, 0.8971], ["O", 0.3608, 0.9169, 0.8683], ["O", 0.6302, 0.1367, 0.9803], ["Ti", 0.3861, 0.3882, 0.9254], ["O", 0.0837, 0.3177, 0.8726], ["Hf", 0.7202, 0.095, 0.903], ["O", 0.2224, 0.6367, 0.7074], ["O", 0.5336, 0.9965, 0.6871], ["Ti", 0.8483, 0.8663, 0.5301], ["O", 0.8342, 0.4017, 0.8663], ["O", 0.3379, 0.5914, 0.5924], ["Ti", 0.3135, 0.6454, 0.6471], ["O", 0.4293, 0.5668, 0.6802], ["Ti", 0.2426, 0.2713, 0.8651], ["O", 0.4479, 0.7866, 0.9513], ["Ti", 0.9399, 0.555, 0.7323], ["O", 0.133, 0.6196, 0.559], ["O", 0.4829, 0.3229, 0.9635], ["Ti", 0.3765, 0.218, 0.781], ["O", 0.933, 0.0553, 0.6044], ["O", 0.823, 0.443, 0.7368], ["O", 0.0182, 0.1997, 0.5446], ["O", 0.7872, 0.8997, 0.6873], ["O", 0.0457, 0.5471, 0.8794], ["Hf", 0.8097, 0.7617, 0.6368], ["O", 0.0919, 0.5222, 0.7542], ["Ti", 0.1516, 0.4721, 0.6983], ["Hf", 0.783, 0.1466, 0.6283], ["O", 0.7241, 0.2645, 0.7698], ["O", 0.97, 0.9904, 0.5029], ["O", 0.7808, 0.2365, 0.5752], ["Ti", 0.3918, 0.3802, 0.5233], ["O", 0.9113, 0.1194, 0.6765], ["O", 0.3698, 0.7923, 0.6456], ["Ti", 0.0331, 0.0493, 0.5589], ["O", 0.46, 0.2153, 0.7267], ["O", 0.8881, 0.9227, 0.7772], ["Ti", 0.6446, 0.3458, 0.5863], ["O", 0.1243, 0.617, 0.9863], ["Ti", 0.0647, 0.6984, 0.897], ["O", 0.7856, 0.5878, 0.658], ["Ti", 0.6156, 0.1589, 0.7459], ["O", 0.8817, 0.1786, 0.9004], ["Ti", 0.6294, 0.8741, 0.7023], ["O", 0.1885, 0.3204, 0.8022], ["O", 0.512, 0.1257, 0.7945], ["O", 0.4231, 0.5326, 0.5021], ["O", 0.6027, 0.2281, 0.6248], ["Ti", 0.0543, 0.7329, 0.5913], ["O", 0.5453, 0.0628, 0.8887], ["O", 0.2596, 0.8261, 0.5715], ["Hf", 0.7958, 0.4129, 0.8023], ["O", 0.5931, 0.4704, 0.6183], ["Hf", 0.0917, 0.7895, 0.693], ["O", 0.149, 0.165, 0.6688], ["O", 0.0227, 0.9539, 0.7087], ["O", 0.2079, 0.4794, 0.6437], ["O", 0.9775, 0.749, 0.9434], ["Hf", 0.852, 0.2735, 0.7134], ["O", 0.8285, 0.756, 0.4904], ["O", 0.9656, 0.3394, 0.7972], ["O", 0.5151, 0.7679, 0.5558], ["O", 0.3404, 0.7992, 0.7783], ["O", 0.1102, 0.7732, 0.7621], ["O", 0.841, 0.3367, 0.6526], ["O", 0.6916, 0.0083, 0.7521], ["Ti", 0.1729, 0.484, 0.5859], ["O", 0.5906, 0.4614, 0.7182], ["O", 0.5529, 0.9059, 0.8168], ["O", 0.2651, 0.9611, 0.9516], ["O", 0.0182, 0.4216, 0.5922], ["Ti", 0.3281, 0.8474, 0.919], ["O", 0.2149, 0.5893, 0.8165], ["O", 0.6188, 0.149, 0.4663], ["O", 0.9744, 0.8234, 0.645], ["O", 0.794, 0.4484, 0.5767], ["Hf", 0.6075, 0.5674, 0.6676], ["Hf", 0.0822, 0.47, 0.8237], ["O", 0.7689, 0.7724, 0.8155], ["O", 0.0029, 0.5182, 0.6788], ["Ti", 0.6754, 0.4148, 0.894], ["Ti", 0.2894, 0.2122, 0.6936], ["O", 0.4437, 0.9874, 0.5989], ["Ti", 0.4375, 0.4634, 0.7309], ["O", 0.6131, 0.6267, 0.9807], ["O", 0.9249, 0.711, 0.7265], ["Ti", 0.4585, 0.0268, 0.8461], ["O", 0.6218, 0.635, 0.4686], ["O", 0.7685, 0.9834, 0.9484], ["O", 0.1153, 0.1312, 0.9805], ["Ti", 0.5179, 0.0863, 0.6385], ["Hf", 0.5941, 0.9224, 0.5597], ["O", 0.708, 0.177, 0.6953], ["O", 0.1411, 0.1282, 0.4682], ["O", 0.3315, 0.1534, 0.8359]]}, "definitions": "The barrier for holes is the channel's valence edge less the insulator's, and that for electrons is the insulator's conduction edge less the channel's. By our own rule, the glass's valence edge passes over one filled level for every 20 anions, which in oxides usually puts it 0.2 to 0.7 eV under the highest, and with nitrogen can put it further. Its conduction edge passes over up to as many empty levels that are spread over fewer than ten atoms.", "run_times": ["r²SCAN and HSE06 on the channel's crystal in our DFT code (8 atoms): 44 s on 16 vCPUs (Intel Xeon).", "melt, quench and vibrations of the glass with PET-MAD, 6 runs (102 atoms): 1,561 to 2,541 s each on 4 vCPUs (AMD EPYC).", "r²SCAN relaxation of the glass in our DFT code, 6 runs (102 atoms): 176 to 588 s each on 16 vCPUs (AMD EPYC).", "levels of the glass in our DFT code, once with HSE06 and twice with dielectric-dependent PBE0, 6 runs (102 atoms): 340 to 670 s each on 16 vCPUs (AMD EPYC).", "melt and quench of the insulator on the channel with PET-MAD, 10 runs (233 atoms): 431 to 1,116 s each on 16 vCPUs (AMD EPYC, Intel Xeon).", "r²SCAN relaxation of the stack in our DFT code, 10 runs (233 atoms): 306 to 516 s each on 16 vCPUs (AMD EPYC, Intel Xeon)."]}